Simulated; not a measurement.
{"formula": "Ca3PtAl3Si2", "space_group": "P-62m", "property": "Bader charges", "method": {"name": "r²SCAN, with Bader's analysis of the density", "program": "our DFT code", "known_error": "In our tests on over 100 crystals, our DFT code's and VASP's mean charges of an element differed by 0.01 e in the median, and by about 0.3 e at most, in perchlorates, where our DFT code's match a calculation with all the electrons."}, "notes": ["A Bader charge is not an oxidation state: in a salt it's usually smaller, and in an alloy it also counts how the atoms share the space.", "Our own script averages the atoms' charges, and gives any maximum of the density on a bond between two like atoms of a non-metal or metalloid to those atoms.", "Electrons between the atoms, as in an electride, count as an atom's unless the density has a maximum there.", "The values leave out spin–orbit coupling."], "values": {"mean_charges_e": {"Ca": 1.33, "Pt": -3.52, "Al": 1.29, "Si": -2.17}, "mean_basin_volumes_Å3": {"Ca": 13.2, "Pt": 38.1, "Al": 11.7, "Si": 33.1}}, "structure": {"cell": {"a": 6.898, "c": 4.347}, "sites": [["Ca", "3f", 0.4261, 0, 0], ["Pt", "1a", 0, 0, 0], ["Al", "3g", 0.7665, 0, 0.5], ["Si", "2d", "1/3", "2/3", 0.5]], "relaxed_in": "r²SCAN", "starting_structure": "a calculated one from the Open Quantum Materials Database"}, "ground_state": {"method": "r²SCAN", "program": "our DFT code", "energy_above_hull_meV_per_atom": 18, "magnetic_order": "none"}, "run_times": {"this_property": ["Our DFT code, r²SCAN single point with Bader charges (9 atoms, 588 k-points): 22 s on 4 vCPUs (AMD EPYC)."]}}